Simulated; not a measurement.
{"formula": "YIrSi3", "space_group": "I4mm", "property": "electron–phonon coupling and superconductivity", "method": {"name": "Harmonic phonons and their coupling to the electrons by linear response in PBEsol, with spin–orbit coupling, and then the isotropic Eliashberg equations, with an assumed μ* of 0.13, the conventional value (arXiv:cond-mat/9604124), which we take at the phonons' root mean square energy", "program": "dft", "known_error": "In our tests on 11 heavy superconductors it gave 0.4 to 3.4 times the measured transition temperatures, and typically 0.8 times."}, "notes": ["The mesh of phonons stands for a supercell 12 Å wide. The electrons' smearing of 0.4 eV, with which the phonons were calculated, can hide a weak charge-density wave. For the sums over the Fermi surface, the phonons and their coupling were interpolated onto a much denser mesh.", "A transition temperature of zero means that none was found down to 0.1 K.", "Our own script gets the gap at 0 K, which is Δ and not 2Δ, from the isotropic transition by Mitrović's fit, the coherence length from that gap, and the penetration depth from λ and the plasma energy, as means over directions for a crystal without defects.", "It's in PBEsol since the DFT code's linear response in r²SCAN doesn't take spin–orbit coupling."], "caution": "Some of these results are doubtful; see the notes after them.", "structure": {"cell": {"a": 4.173, "c": 9.785}, "sites": [["Y", "2a", 0, 0, 0], ["Ir", "2a", 0, 0, 0.3452], ["Si", "2a", 0, 0, 0.5826], ["Si", "4b", 0, 0.5, 0.2329]], "relaxed_in": "r²SCAN", "starting_structure": "a calculated one from the Materials Project"}, "values": {"electron_phonon_coupling_lambda": 0.38, "lambda_by_the_element_that_moves": {"Y": 0.09, "Ir": 0.09, "Si": 0.2}, "three_lowest_branches_share_of_lambda_percent": 28, "most_strongly_coupled_share_of_the_zone_that_gives_half_of_lambda_percent": 39, "superconducting_temperature_K": 0.21, "superconducting_temperature_at_other_mu_star_K": {"0.10": 0.57, "0.16": 0}, "superconducting_temperature_anisotropic_K": 0.23, "superconducting_temperature_by_mcmillans_formula_K": 0.25, "superconducting_temperature_by_allen_and_dynes_formula_K": 0.26, "superconducting_gap_meV": 0.032, "london_penetration_depth_nm": 60, "coherence_length_nm": 2900, "sommerfeld_coefficient_with_phonon_enhancement_mJ_per_K2_per_mol_of_formula_units": 4.1, "states_of_both_spins_at_fermi_level_per_eV_per_atom": 0.26, "plasma_energy_eV": 3.9, "root_mean_square_fermi_speed_1e6_m_per_s": 0.61, "coupling_weighted_logarithmic_mean_phonon_energy_meV": 20, "coupling_weighted_root_mean_square_phonon_energy_meV": 27, "lambda_times_mean_square_phonon_energy_meV2": 270, "phonon_energy_below_which_half_of_lambda_lies_meV": 17, "highest_phonon_energy_meV": 58}, "ground_state": {"method": "r²SCAN", "program": "dft", "energy_above_hull_meV_per_atom": 5, "magnetic_order": "none"}, "notes_on_the_results": {"notes": ["The values aren't for the structure given, but for the one to which it relaxes again in PBEsol without spin–orbit coupling, where its volume is 1.4% smaller.", "The anisotropic transition temperature is from equations that let the gap vary over the Fermi surface, and follow the density of states away from the Fermi level. At a quarter of that temperature, the middle 90% of the states at the Fermi level have gaps of 0.030 to 0.040 meV, a spread of 29% of their mean. With a transition under 1 K, that spread is unsure, and isn't among the values.", "With an eighth of the points on the mesh for the Fermi surface, λ comes out 5% higher, and the transition 0.1 K higher. The full mesh's density of states is within 3% of the converged one. The phonons' own mesh wasn't refined. At q = (0.5, 0, 0.5) in the reciprocal axes of the cell that is given, where a distortion would double the primitive cell, the phonons are merely interpolated, so an instability there could be missed."]}, "run_times": {"this_property": ["PBEsol single point, 2 runs (5 atoms): 7 s (128 k-points) and 10 s (1,125 k-points) on 4 vCPUs (AMD EPYC).", "PBEsol relaxation (5 atoms, 512 k-points, 6 steps): 15 s on 4 vCPUs (AMD EPYC).", "PBEsol+SOC DFPT electron–phonon coupling with its ground state, Boltzmann resistivity and Eliashberg equations (5 atoms, 432 k-points, 16-point q-mesh, 16,000-point fine k- and q-mesh): 34 min on 60 vCPUs (AMD EPYC).", "Together these used 34 vCPU-hours."]}}